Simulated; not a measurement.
{"film": "amorphous In–Ga–Zn oxide (In:Ga:Zn = 5:1:3)", "defect": "a doubly ionised oxygen vacancy", "series": "Oxygen vacancies in whole cells of amorphous In–Ga–Zn oxides, from film to film", "method": "Plane-wave PAW DFT in our DFT code, at the one k-point (¼, ¼, ¼) and at the film's own fixed lattice. r²SCAN found the structures, with the middle of a smooth cutoff at 330 eV in the searches and then at 540 eV. HSE06, DD-PBE0 and HISS are single points at those structures, at 510 eV. DD-PBE0 has 1/ε∞ = 0.255 of exact exchange, by the film's calculated ε∞, and HISS is a double range-separated hybrid. An even number of electrons was relaxed without spin, and then tested for a lower magnetic state in r²SCAN, but not in the hybrids. \"HSE06, relaxed\" has each structure converged again in HSE06. The search alone was at the k-point (½, ½, ½). A site is named by the metals about its O in the perfect film. A vacancy's site is the O's place that is left over when all O are matched to those by the least movement. The vacancy was relaxed at every O, and again with each near O halfway into it. Further starts came from a learned potential, which relaxed nine hard shakes at every O, and annealed the 16 lowest sites for 16 ps at up to 900 K. The neutral vacancy was relaxed at every O and about the lowest ionised forms, with metals drawn together, but had no anneal of its own, which may raise the level. A neutral form counts only if it keeps its electrons, though one that gives them to the conduction band may lie lower. A minimum or a hop wasn't kept if its atoms that move over 0.5 Å (16 or more, for a neutral form) form a chain across the cell, and so join their own images. A glass can relax for good when it's disturbed. So at low or limiting minima the defect was undone and the film relaxed, and any gain of over 0.05 eV was added back there, and at each minimum that is nearer to that film than to the first. That test can miss a gain, so a low site may still owe some of its depth to one. It can also find a gain that a form hadn't taken, which puts that form too high. A vacancy's O was put back in its own place and in other holes, 24 of them for the lowest sites. A minimum's chain across the cell was counted from the first film. But once the search had ended, up to two refused minima of charge +2 were tested further, if they lay over 0.05 eV under the lowest and had no chain as counted from a film that had relaxed for good. Each was kept if it stayed that low after more tests for a gain, and also after allowing for its change against plain vacancies in a cell four times as large. A gain that those tests found was also added back at any kept minimum that is nearer to its film than to every earlier one. The table's energies are r²SCAN single points at 540 eV on the search's structures. An O's lowest minimum may also be one that the search for hops came upon, and the low sites were searched hardest. The cell's lowest were relaxed again at 540 eV. A linear fit of ours, of the hybrids' energies to interatomic distances, then picked any further minima of charge +2 that a hybrid might put under the lowest, and up to three of those were converged too. One was passed over if it lay in another relaxed film, or if its own or a neighbour's undoing showed a gain in r²SCAN, or by that fit one of over half its depth in a hybrid. No value is the fit's. A formation energy has the Fermi level at the same method's conduction edge, with the atoms at rest, counts O from ½O₂ and H from ½H₂, and has Kumagai and Oba's correction for a charge's images, as the mean over the cell's converged structures at that charge. The level is the Fermi level at which the lowest forms that were found at the two charges tie, wherever they lie in the cell. It's counted from that edge, so one in the gap is negative. Lengths, charges and harmonic wavenumbers are r²SCAN's. In, Ga and Zn count as bonded to O within 2.65, 2.35 and 2.5 Å, and to H within 2.45, 2.2 and 2.25. A bond to O is broken or made if it passes that by 0.15 Å on both sides.", "film's_making": "The film is modelled by 6 cubic, periodic and stoichiometric cells of 168 atoms, with no surface and no hydrogen of their own. A learned potential cooled each from a melt, at 10 K/ps from 1,900 to 700 K, at no pressure. 2 more of this film's cells were dropped for beginning to crystallise. r²SCAN relaxed the cells to zero pressure, though a cube keeps a shear stress of about 1 GPa, and aged them: it put a vacancy (neutral, and +2) or a proton at each O, or a hydride beside each metal atom, relaxed, undid that and relaxed again, and kept any form that was over 0.04 eV lower with no O–O or metal–metal bond. A wider search can still find lower ones. A sputtered or ALD film isn't made so, and its structure may differ.", "known_errors": "In six cells of different compositions, r²SCAN's search for the ionised vacancy went on with more starts at every O, about 65% more hops and a longer anneal at 1,000 K, which lowered the lowest site in two, by 0.05 and 0.15 eV (2 and 10% of the long-range barrier). None of those cells was of lowered density. A minimum that is nearer to several relaxed films than to the first takes the greatest of their gains, which may be too much. At the search's own sites every method takes r²SCAN's gain, which the lowest has in about a third of the cells. Some of a site's depth in a hybrid may be a gain of the film's that r²SCAN lacks. The remaining tests were of defects at single sites in such films. Forms in five compositions were relaxed again in cells eight times as large, in r²SCAN at the lower cutoff and with no new search. Some bare vacancies then gave their electrons to the band, and fell by 0.4 to 1.5 eV (30% of r²SCAN's gap or more), so the small cell can hold forms that a film wouldn't. They were all three neutral ones whose filled level lay within 0.3 eV of the conduction edge, three of 13 from there to 0.7, and seven of nine at +1 within 0.6, but none of 13 deeper forms. With electrons kept at the defect, 39 levels moved by 0.05 eV (root mean square; 4% of that gap), and 81 formation energies by 0.06, but 20 others, in which more than five atoms move over 0.5 Å, by 0.18 (15%). At the same structures, 16 r²SCAN levels differed in VASP by 0.04 eV, and 40 formation energies by 0.07 (root mean squares; 3 and 5% of the gap). From each method's conduction edge, 29 levels lay on average 0.57 eV higher in r²SCAN than in the RPA with G₀W₀'s edge, and 0.40 higher in HSE06 (19 and 14% of G₀W₀'s gap). DD-PBE0's and HISS's differed from the RPA's by 2 and 5% of it (root mean squares), though their gaps are 17% wider.", "lab_check": "We found no measured thermodynamic level or formation energy of this defect in an amorphous film, so those and their trends with composition are unchecked. In crystalline ZnO, each method makes the vacancy deep, with no stable +1 charge, as is observed. Its filled level's depth there was 32% (1.0 eV) less than its absorption peak's energy in HSE06, which misses our bar of 0.8 eV, and 9 to 11% less in DD-PBE0 and HISS. With no bar set, 53 neutral vacancies' filled levels in amorphous InGaZnO₄ were compared with the mean optical depths of states in two sorts of transistor, which were put down to vacancies only by comparison with DFT. On average HSE06's were 17 and 31% too shallow, DD-PBE0's 36 and 13% too deep, and HISS's within 15%. HSE06's gap of amorphous InGaZnO₄ is 21% under measured ones, and DD-PBE0's and HISS's are 8 to 9% over.", "cell": {"name": "cell 1", "atoms": "In40 Ga8 Zn24 O96", "side_Å": 12.89, "film's_density_g/cm³": 6.31, "defects_per_cm³": "5e+20"}, "table_in_r²SCAN": {"columns": "the O that was taken out and its metals; after a plain relaxation, the O whose place is vacant, the furthest move of an atom in Å and the energy; and the energy of the lowest minimum that was found with the first O's place vacant. Energies are in eV, over the table's lowest.", "rows": ["72 In2GaZn 72 1.0 2.00 1.92", "73 In2Ga 73 1.1 2.33 2.31", "74 In2Zn2 74 0.8 2.12 2.12", "75 InZn3 133 1.7 1.15 none", "76 In3Ga 76 0.8 2.37 1.45", "77 In3Zn 77 0.7 1.16 1.16", "78 In3Zn 78 0.6 1.14 1.00", "79 In4 79 0.7 2.09 2.09", "80 In2GaZn 80 0.5 3.49 3.30", "81 In3Zn 81 0.7 1.05 1.05", "82 In3Zn 82 0.8 2.04 1.75", "83 In2GaZn 83 0.5 2.05 0.50", "84 In3Zn 84 0.6 2.35 2.35", "85 In3 85 0.4 1.29 1.28", "86 In3Zn 86 1.2 1.80 1.80", "87 In4 87 0.6 1.72 1.71", "88 In3Zn 88 1.0 1.36 0.92", "89 In3Zn 89 0.8 1.28 1.28", "90 InGaZn 134 2.2 0.17 2.56", "91 In4 91 0.8 1.38 0.98", "92 In4 98 2.2 1.08 1.79", "93 In2Zn2 93 1.2 1.52 1.52", "94 In4 94 0.8 0.81 0.72", "95 In2Zn 95 0.7 0.42 0.42", "96 In3Ga 96 1.1 2.54 1.56", "97 InGaZn 134 2.3 0.21 none", "98 In4 98 0.7 1.08 0.92", "99 In3Zn 99 0.7 1.83 1.65", "100 In2Zn2 100 1.2 1.04 0.98", "101 GaZn2 101 1.2 3.31 2.60", "102 InGa2Zn 121 2.3 1.64 none", "103 InGaZn2 103 1.1 0.43 0.00", "104 InZn3 104 1.1 1.63 1.25", "105 In4 78 1.5 1.32 1.43", "106 In2Zn2 106 1.4 1.27 1.15", "107 In2Zn2 107 0.9 1.58 1.58", "108 In2GaZn 108 0.6 3.15 3.15", "109 In2Zn2 109 1.3 0.88 0.88", "110 In4 110 0.6 0.21 0.21", "111 In2Zn2 111 1.1 0.82 0.82", "112 In2Zn 112 0.4 1.03 0.91", "113 In2Zn2 113 0.8 1.43 1.33", "114 In3Zn 114 0.9 1.07 1.07", "115 InGaZn2 115 1.0 1.46 1.39", "116 In2Zn2 116 0.9 0.93 0.93", "117 InGaZn 117 0.8 1.25 1.21", "118 In3Zn 118 1.0 1.95 1.88", "119 In3Zn 119 1.1 1.25 1.25", "120 In3Zn 120 1.2 1.67 1.67", "121 In2GaZn 121 0.7 1.01 0.97", "122 In2GaZn 122 0.6 2.72 2.72", "123 In2Ga 123 1.5 2.90 2.90", "124 In3Zn 129 2.4 1.15 2.57", "125 In3Zn 125 0.7 1.78 1.42", "126 InGaZn2 126 0.8 0.76 0.52", "127 In2Ga 127 0.8 2.04 1.73", "128 In4 128 0.6 2.54 2.54", "129 InGaZn2 129 1.1 1.46 1.00", "130 In3Zn 133 2.1 0.54 0.90", "131 In3Ga 131 1.0 2.10 2.06", "132 In3Zn 132 0.6 1.88 1.29", "133 In2Zn2 133 0.7 0.67 0.38", "134 In3 134 0.7 0.21 0.02", "135 In3Zn 135 0.6 1.13 1.13", "136 In2Zn2 136 0.9 1.35 1.35", "137 In2Zn2 137 1.1 0.92 0.46", "138 InZn3 138 0.8 1.37 0.85", "139 In3 139 0.8 0.94 0.73", "140 GaZn2 140 0.8 2.89 2.36", "141 In2Zn2 141 0.8 1.79 1.79", "142 In2Zn2 142 0.6 1.78 1.16", "143 In2Zn2 143 0.5 2.77 2.70", "144 In2Zn2 144 0.9 1.58 1.50", "145 In3Zn 145 0.8 0.67 0.54", "146 In2GaZn 134 2.7 0.02 1.56", "147 In3Zn 147 0.6 1.15 0.74", "148 In4 148 0.8 1.01 0.96", "149 In3Zn 149 0.8 0.74 0.74", "150 InGaZn 150 0.9 0.98 0.98", "151 In3Zn 103 1.5 0.31 0.08", "152 In2Zn2 152 0.6 0.92 0.82", "153 In2GaZn 153 0.9 1.68 1.63", "154 InGa2 154 1.1 2.12 2.12", "155 InGaZn2 155 1.3 1.63 1.02", "156 In3Zn 156 0.6 1.69 1.41", "157 In2GaZn 157 1.0 2.89 2.89", "158 In4 158 0.6 1.72 1.72", "159 InZn3 159 1.3 1.44 0.70", "160 InGaZn 160 1.3 1.62 1.62", "161 In3 161 0.5 1.00 0.83", "162 In2Ga 162 1.3 0.89 0.89", "163 In2Zn 163 0.6 1.28 1.23", "164 In2Zn 164 1.4 1.49 1.42", "165 In3 165 0.8 0.96 0.94", "166 In3 166 0.8 1.70 1.70", "167 In3 167 0.7 1.21 1.20"], "after_a_plain_relaxation": {"mean_eV": 1.46, "standard_deviation_eV": 0.72, "mean_by_metals_eV": {"InGaZn": "0.85 at 5 sites", "In3": "1.04 at 7 sites", "In2Zn": "1.05 at 4 sites", "InGaZn2": "1.15 at 5 sites", "In3Zn": "1.35 at 23 sites", "In4": "1.36 at 11 sites", "In2Zn2": "1.38 at 17 sites", "InZn3": "1.40 at 4 sites", "In2Ga": "2.04 at 4 sites", "In2GaZn": "2.11 at 9 sites", "In3Ga": "2.34 at 3 sites"}}}, "cell's_gap_eV": {"r²SCAN": 1.08, "HSE06": 2.11, "DD-PBE0": 2.85, "HISS": 3.04, "HSE06, relaxed": 2.16}, "lowest_at_charge_+2": [{"site": "O 103 (InGaZn2)", "its_metals_in_the_perfect_film_(and_how_many_O_each_has)": "Ga at 1.86 Å (4 O), Zn at 2.03 Å (5 O), In at 2.08 Å (6 O), Zn at 2.43 Å (6 O)", "film's_change": {"furthest_move": "O by 1.37 Å", "move_over_0.5_Å": "8 O and 1 In", "bonds_broken": "7 In–O and 2 Zn–O", "bonds_made": "4 In–O, 1 Ga–O and 2 Zn–O"}, "atoms_within_3.5_Å_xyz": "O 0.32 -1.41 0.44; Ga 1.66 -0.70 -0.61; In -1.65 -1.23 0.12; O 0.86 0.40 -1.87; Zn -0.85 1.18 -1.70; Zn 1.71 1.72 1.24; O 2.87 0.36 0.23; O -0.15 2.22 1.90; Zn 0.81 -1.73 2.27; O -1.82 0.06 2.35; O -1.86 2.32 -0.57; O 1.13 0.06 2.98; O -1.43 -2.49 -1.62; O -3.35 -0.11 -0.02; O 1.56 2.95 -0.41; Ga -0.43 0.99 3.25; In -2.72 1.74 1.26; O 2.25 -1.99 -1.77", "formation_energy_eV": {"r²SCAN": 1.4, "HSE06": 1.42, "DD-PBE0": 2.09, "HISS": 2.31, "HSE06, relaxed": 1.48}, "notes": ["Here or in a minimum beside it the film itself has relaxed for good, for which 0.06 eV, from the search, was added to every method's energy."]}, {"site": "O 134 (In3)", "its_metals_in_the_perfect_film_(and_how_many_O_each_has)": "In at 2.11 Å (6 O), In at 2.12 Å (6 O), In at 2.21 Å (6 O)", "film's_change": {"furthest_move": "O by 0.90 Å", "move_over_0.5_Å": "5 O and 1 Zn", "bonds_broken": "2 In–O and 4 Zn–O", "bonds_made": "1 In–O and 4 Zn–O"}, "atoms_within_3.5_Å_xyz": "In -1.37 0.83 -1.43; O -1.08 1.88 0.40; O 1.61 -1.53 -0.57; O 0.39 -1.36 2.00; In -1.44 -1.67 1.07; O 0.56 1.51 -1.93; O -2.46 -0.68 -0.52; In 2.26 0.33 -1.31; Zn 0.68 2.45 0.95; Ga 2.06 -1.76 1.17; O 2.35 1.80 0.30; O -1.14 -3.06 -0.48; Zn 0.55 -2.98 -1.46", "formation_energy_eV": {"r²SCAN": 1.43, "HSE06": 1.47, "DD-PBE0": 2.12, "HISS": 2.36, "HSE06, relaxed": 1.51}, "notes": ["Converging it again in HSE06 moved an atom by 0.6 Å, to the same structure as another site, so the two count once in relaxed HSE06."]}, {"site": "O 103 (InGaZn2)", "its_metals_in_the_perfect_film_(and_how_many_O_each_has)": "Ga at 1.86 Å (4 O), Zn at 2.03 Å (5 O), In at 2.08 Å (6 O), Zn at 2.43 Å (6 O)", "film's_change": {"furthest_move": "O by 1.35 Å", "move_over_0.5_Å": "8 O, 1 In and 1 Zn", "bonds_broken": "7 In–O and 3 Zn–O", "bonds_made": "3 In–O, 1 Ga–O and 3 Zn–O"}, "atoms_within_3.5_Å_xyz": "O 0.30 -1.46 0.39; Ga 1.67 -0.72 -0.59; O 0.89 0.44 -1.83; In -1.69 -1.25 0.11; Zn -0.84 1.19 -1.66; Zn 1.66 1.67 1.33; O 2.86 0.35 0.26; Zn 0.71 -1.75 2.24; O -0.25 2.23 1.94; O -1.83 0.03 2.38; O -1.90 2.32 -0.55; O 1.10 0.06 2.89; O 1.47 2.94 -0.31; O -1.47 -2.50 -1.63; O -3.36 -0.09 0.02; Ga -0.46 0.98 3.28; In -2.70 1.75 1.30; O 2.26 -1.99 -1.77", "formation_energy_eV": {"r²SCAN": 1.43, "HSE06": 1.4, "DD-PBE0": 2.06, "HISS": 2.27, "HSE06, relaxed": 1.46}, "notes": ["Here or in a minimum beside it the film itself has relaxed for good, for which 0.06 eV, from the search, was added to every method's energy."]}, {"site": "O 134 (In3)", "its_metals_in_the_perfect_film_(and_how_many_O_each_has)": "In at 2.11 Å (6 O), In at 2.12 Å (6 O), In at 2.21 Å (6 O)", "film's_change": {"furthest_move": "O by 0.92 Å", "move_over_0.5_Å": "5 O and 1 Zn", "bonds_broken": "2 In–O and 3 Zn–O", "bonds_made": "1 In–O and 3 Zn–O"}, "atoms_within_3.5_Å_xyz": "In -1.35 0.81 -1.44; O -1.07 1.85 0.39; O 1.63 -1.60 -0.55; In -1.42 -1.69 1.07; O 0.61 1.45 -1.89; O 0.41 -1.41 1.99; O -2.44 -0.71 -0.53; In 2.30 0.27 -1.24; Zn 0.67 2.34 1.07; O 2.35 1.75 0.36; Ga 2.08 -1.81 1.19; O -1.14 -3.09 -0.47; Zn 0.55 -3.01 -1.46", "formation_energy_eV": {"r²SCAN": 1.44, "HSE06": 1.42, "DD-PBE0": 2.08, "HISS": 2.3, "HSE06, relaxed": 1.51}}], "lowest_at_charge_0,_from_251_starts": [{"site": "O 103 (InGaZn2)", "trapped_electrons": {"of_the_highest_filled_level": "In with 4 O has 26% (and gains 0.72 e), In with 4 O has 6% (and gains 0.22 e)", "closest_of_those_metals": "In–In at 3.05 Å, against 4.08 in the perfect film"}, "film's_change": {"furthest_move": "O by 1.15 Å", "move_over_0.5_Å": "10 O, 2 Zn, 4 In and 1 Ga", "bonds_broken": "8 In–O and 5 Zn–O", "bonds_made": "2 In–O, 1 Ga–O and 6 Zn–O"}, "atoms_within_3.5_Å_xyz": "O 0.43 -0.04 -1.78; In -1.64 -1.25 0.21; Zn -1.02 1.16 -1.74; O 2.29 -0.06 0.69; Ga 2.12 -0.31 -1.10; O 0.04 -2.43 0.42; Zn 1.28 -1.53 1.63; Zn 1.67 1.76 1.04; O -0.14 2.13 1.87; O -1.84 -0.02 2.21; O -1.84 2.45 -0.60; O -3.15 0.08 -0.22; O 0.90 -0.34 3.08; O 1.49 2.84 -0.63; Ga -0.44 0.86 3.18; O -1.68 -2.39 -1.64; In -2.73 1.76 1.19", "formation_energy_eV": {"r²SCAN": 2.58, "HSE06": 2.26, "DD-PBE0": 2.3, "HISS": 2.53, "HSE06, relaxed": 2.24}, "notes": ["Here, in r²SCAN, the highest filled level lies over the conduction edge or within 0.3 eV of it, so in a larger cell the band may take its electrons.", "Here or in a minimum beside it the film itself has relaxed for good, for which 0.06 eV, from the search, was added to every method's energy."]}, {"site": "O 163 (In2Zn)", "trapped_electrons": {"of_the_highest_filled_level": "In with 3 O has 26% (and gains 0.81 e), In with 5 O has 9% (and gains 0.28 e)", "closest_of_those_metals": "In–In at 2.93 Å, against 3.68 in the perfect film"}, "film's_change": {"furthest_move": "In by 0.74 Å", "move_over_0.5_Å": "1 In and 1 O", "bonds_broken": "2 In–O", "bonds_made": "2 In–O"}, "atoms_within_3.5_Å_xyz": "In 0.60 -1.18 -0.27; In -1.11 0.87 -1.50; Zn 0.81 1.92 0.81; O 1.54 -1.43 1.66; O -0.40 2.61 -0.54; O -1.14 1.08 2.27; O 2.49 1.25 -0.22; O 1.71 -1.26 -2.17; O -2.05 -1.05 -2.09; In 0.43 -0.16 3.15; O -0.59 -3.14 -0.43; O -2.98 1.23 -0.33; Zn -1.52 -2.65 1.17; O 0.44 1.32 -3.03; O 1.89 1.35 2.44; O -1.11 -1.63 2.87", "formation_energy_eV": {"r²SCAN": 2.99, "HSE06": 2.75, "DD-PBE0": 2.78, "HISS": 3.2, "HSE06, relaxed": 2.77}}, {"site": "O 163 (In2Zn)", "trapped_electrons": {"of_the_highest_filled_level": "In with 3 O has 27% (and gains 0.84 e), In with 5 O has 8% (and gains 0.24 e)", "closest_of_those_metals": "In–In at 2.97 Å, against 3.68 in the perfect film"}, "film's_change": {"furthest_move": "In by 0.79 Å", "move_over_0.5_Å": "1 In and 1 Zn", "bonds_broken": "1 In–O and 1 Zn–O", "bonds_made": "1 Zn–O"}, "atoms_within_3.5_Å_xyz": "In 0.58 -1.11 -0.26; In -1.13 0.95 -1.55; Zn 0.72 1.91 0.88; O 1.54 -1.40 1.67; O -1.09 1.13 2.21; O 2.42 1.28 -0.12; O -0.38 2.72 -0.58; O 1.70 -1.25 -2.15; O -2.07 -0.95 -2.13; In 0.41 -0.16 3.18; O -0.64 -3.14 -0.48; O -2.97 1.26 -0.35; Zn -1.54 -2.64 1.15; O 0.39 1.31 -3.06; O 1.88 1.36 2.55; O -1.13 -1.60 2.84", "formation_energy_eV": {"r²SCAN": 3.02, "HSE06": 2.77, "DD-PBE0": 2.79, "HISS": 3.19, "HSE06, relaxed": 2.79}}], "level_(+2/0)_from_the_conduction_edge_eV": {"r²SCAN": 0.59, "HSE06": 0.43, "DD-PBE0": 0.12, "HISS": 0.13, "HSE06, relaxed": 0.39}, "methods_agree_on_its_sign": true, "notes": ["The defect was undone at 50 minima of charge +2, and gains of up to 0.14 eV were added back at 30 of all 471."], "run_times": ["rough r²SCAN relaxations of a search, in our DFT code, 91 runs (167 to 168 atoms): 58 to 670 s each on 8 vCPUs (AMD EPYC, Intel Xeon).", "relaxations with a learned potential, and not DFT, 2 runs (167 atoms): 44 to 52 s each on one shared H100.", "anneals by molecular dynamics, and relaxations with a learned potential, and not DFT, 2 runs (167 atoms): 288 to 353 s each on one shared H100.", "r²SCAN single points at the search's sites, with the search for lower states, in our DFT code, 7 runs (167 atoms): 56 to 115 s each on one H200.", "rough r²SCAN relaxations of a search, in our DFT code, 32 runs (167 atoms): 17 to 72 s each on one H200.", "r²SCAN relaxation and single point, in our DFT code, 12 runs (167 to 168 atoms): 13 to 25 s each on one H200.", "single points in HSE06, DD-PBE0, HISS, with the search for lower states, in our DFT code, 16 runs (167 to 168 atoms): 37 to 60 s each on one H200.", "HSE06 relaxation and single point, in our DFT code, 12 runs (167 to 168 atoms): 20 to 33 s each on one H200.", "single points in r²SCAN, HSE06, DD-PBE0, HISS, with the search for lower states, in our DFT code (168 atoms): 125 s on one H100.", "single points in HSE06, with the search for lower states, in our DFT code (168 atoms): 44 s on one H200.", "the whole cell's rough r²SCAN force constants, by finite differences, in our DFT code, 11 runs (167 atoms): 121 to 164 s each on one H200.", "r²SCAN saddle search and single point, in our DFT code, 4 runs (167 atoms): 13 to 19 s each on one H200.", "HSE06 saddle search and single point, in our DFT code, 4 runs (167 atoms): 26 to 41 s each on one H200.", "the molecule O₂ in each method, in our DFT code (2 atoms): 43 s on one H200."]}